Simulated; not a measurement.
{"reaction": "IrCp(C4H6) → Ir(C4H6) + Cp", "what": "Loss of Cp from (butadiene)(cyclopentadienyl)iridium as a radical, in the gas", "ligands": {"Cp": "cyclopentadienyl", "C4H6": "butadiene"}, "about": "Each species is calculated as one uncharged molecule in vacuum, in its lowest form found, whatever its form in a real solid, liquid or vapour. Molecules are chosen to fill series, and some have never been made.", "series": ["Loss of Cp from MCp(C4H6) as a radical, in the gas", "Loss of X from Ir(C4H6)X as a radical, in the gas", "Loss of Cp from IrCpZ (Z neutral) as a radical, in the gas"], "method": {"program": "The DFT code, in Gaussian basis sets, with all electrons and scalar relativity (X2C).", "structures": "Shapes, conformers and spins were searched with the learned potential OrbMol-v2. The lowest few of each spin were then relaxed in PBE0-D3(BJ), which also gave the harmonic vibrations. That used x2c-TZVPPall on C and H, and the energies' basis on other atoms.", "energies": "Single points on those structures, each with a search for lower electronic states, in x2c-TZVPPall (quadruple zeta from K on) with added diffuse functions, and with no counterpoise correction. Open shells are unrestricted, and so is a singlet where that lowers it. Each species has the spin that is lowest in ωB97M-V, which is the main method. ωB97M(2) is a double hybrid. Its second-order term can fail badly for a partly filled d shell, above all in the first row.", "CCSD(T)": "On restricted Hartree–Fock orbitals, in x2c-TZVPPall, plus MP2's change on going to x2c-QZVPPall with added diffuse functions. Hf to Hg instead have cc-pwCVTZ-PP and cc-pwCVQZ-PP, with core potentials. The valence is correlated, with any shells just under it, and the rest is frozen. It isn't extrapolated to a complete basis.", "thermal_terms": "An ideal gas at 1 bar, of rigid rotors with PBE0-D3(BJ)'s unscaled harmonic vibrations. The entropy of modes under about 100 cm⁻¹ is damped by Grimme's formula. Only one conformer counts, so entropies and free energies of floppy molecules are rough. All the methods share these terms, and the spin–orbit shift.", "charges_and_bond_orders": "Intrinsic charges and spin populations come from the DFT code's own form of intrinsic atomic orbitals, and bond orders are Wiberg–Mayer indices in similar orbitals.", "spin_orbit_coupling": "Its shift is that of self-consistent two-component PBE0, in a triple-zeta basis with spin–orbit core potentials on heavy atoms. A light degenerate radical has its first-order lowering instead, and a free F, Cl or Br atom has its hydride's shift plus that lowering (an atom's from the DFT code's built-in PBE atom)."}, "check_against_measurements": "This reaction counts as unchecked, as the check had too few cases like it. On 30 measured transition metals' bond enthalpies (nearly all to F, Cl or methyl, and none of them to Zr or Hf), ωB97M-V is off by a mean of 18 kJ/mol (4.8%), and passes the marks that were set beforehand.", "check_of_the_search": "Of 139 random reactions that were searched again, with 2.5 times the effort and other random starts, 0 of 263 species and 2 of 32 saddles came out over 4 kJ/mol lower. The largest fall in a barrier was 41 kJ/mol (13%). The reaction enthalpies moved by a mean of 0.1 kJ/mol (0.04%). That leaves out 1 whose repeat hadn't ended.", "products_less_reactants": {"enthalpy_at_298_K_kJ_per_mol": {"ωB97M-V": 532.9, "PBE0-D3(BJ)": 522.0, "r²SCAN-D4": 497.9, "ωB97M(2)": 564.5, "CCSD(T)": 531.3}, "agreement": "The 5 values agree on its sign. They span 67 kJ/mol, or 13% of ωB97M-V's.", "its_parts_kJ_per_mol": {"ωB97M-V electronic energy": 558.5, "spin–orbit shift": -9.4, "PBE0-D3(BJ) zero-point energy": -21.7, "heating to 298 K": 5.5}, "PBE0-D3(BJ)_entropy_at_298_K_J_per_mol_K": 222, "ωB97M-V_Gibbs_energy_at_1_bar_kJ_per_mol": {"298 K": 467, "500 K": 422, "700 K": 377}, "D3(BJ)_dispersion's_part_of_PBE0's_value_kJ_per_mol": 18.3}, "the_broken_bond_in_PBE0-D3(BJ)": {"ligand": "Cp", "binds": "by 5 of its 5 possible donor atoms", "distances_Å": {"Ir–C": [2.178, 2.183, 2.183, 2.248, 2.248]}, "sum_of_those_bonds'_orders": 1.42, "ligand's_intrinsic_charge_e": -0.35, "ligand's_Bader_charge_e": -0.23, "electronic_energy_to_part_the_unrelaxed_fragments_kJ_per_mol": 591, "their_relaxation_afterwards_kJ_per_mol": {"the rest": -23, "the ligand": -20}}, "ceilings_on_the_rate": {"method": "A rough ceiling, as no path was searched: the equilibrium constant, times the rate at which the two products would rejoin if every collision of hard spheres 5 Å across did so, and at most kT/h. A barrier to rejoining, a change of spin or the need to line up makes the real rate lower, perhaps by powers of ten. It's the forward rate alone, in the high-pressure limit, so a small molecule at a reactor's pressure can be far slower, and a surface far faster. The rates aren't checked against measurements, and an error of 10 kJ/mol changes one 8-fold at 300 °C. The methods share their entropies, whose error can be tenfold too, and isn't in the spread.", "200 °C": {"log10_of_the_rate_per_s": {"PBE0-D3(BJ)": -36.3, "r²SCAN-D4": -33.6, "ωB97M(2)": -41.0, "CCSD(T)": -37.3}, "spread_across_methods_in_powers_of_ten": 7.4, "in_ωB97M-V": {"set_by": "the products' parting", "ΔH_kJ_per_mol": 533, "log10_of_the_prefactor_of_exp(−ΔH/RT)_per_s": 21.3}}, "300 °C": {"log10_of_the_rate_per_s": {"PBE0-D3(BJ)": -26.3, "r²SCAN-D4": -24.1, "ωB97M(2)": -30.2, "CCSD(T)": -27.1}, "spread_across_methods_in_powers_of_ten": 6.1, "in_ωB97M-V": {"set_by": "the products' parting", "ΔH_kJ_per_mol": 532, "log10_of_the_prefactor_of_exp(−ΔH/RT)_per_s": 21.2}}, "400 °C": {"log10_of_the_rate_per_s": {"PBE0-D3(BJ)": -19.3, "r²SCAN-D4": -17.4, "ωB97M(2)": -22.6, "CCSD(T)": -20.0}, "spread_across_methods_in_powers_of_ten": 5.2, "in_ωB97M-V": {"set_by": "the products' parting", "ΔH_kJ_per_mol": 531, "log10_of_the_prefactor_of_exp(−ΔH/RT)_per_s": 21.1}}}, "species": [{"species": "IrCp(C4H6)", "name": "(butadiene)(cyclopentadienyl)iridium", "formula": "C9H11Ir", "spin": "singlet", "spins_tried": ["singlet", "triplet"], "starts_relaxed": {"by the learned potential": 54, "by DFT, until clearly higher": 4}, "in_PBE0-D3(BJ)": {"bonds_to_the_centre": [{"ligand": "Cp", "count": 1, "binds": "by 5 of its 5 possible donor atoms", "distances_Å": {"Ir–C": [2.178, 2.183, 2.183, 2.248, 2.248]}, "sum_of_those_bonds'_orders": 1.42, "ligand's_intrinsic_charge_e": -0.35}, {"ligand": "C4H6", "count": 1, "binds": "by 4 of its 4 possible donor atoms", "distances_Å": {"Ir–C": [2.107, 2.108, 2.117, 2.118]}, "sum_of_those_bonds'_orders": 2.02, "ligand's_intrinsic_charge_e": -0.43}], "angles_degrees": {"C4H6–Ir–Cp": [174]}, "centre's_charge_e": {"intrinsic": 0.78, "Bader": 0.56}, "dipole_moment_D": 1.33, "highest_filled_level_eV": -5.72, "orbital_gap_eV": 5.54, "zero_point_energy_kJ_per_mol": 455.9, "entropy_at_298_K_J_per_mol_K": 388, "strongest_harmonic_infrared_bands_[cm⁻¹,km/mol]": [[824, 22], [842, 33], [1024, 21], [3118, 60], [3204, 39]], "atoms_Å": "Ir 0.000 0.000 0.000; C 0.448 0.619 2.114; C -0.860 0.065 2.006; C -0.747 -1.297 1.583; C 0.646 -1.555 1.390; C 1.380 -0.383 1.733; H 0.684 1.625 2.422; H -1.781 0.579 2.228; H -1.553 -1.999 1.459; H 1.072 -2.489 1.059; H 2.452 -0.276 1.699; C 0.390 -0.789 -1.926; C 0.910 0.546 -1.821; C -0.041 1.537 -1.441; C -1.374 1.050 -1.222; H 1.121 -1.587 -2.002; H -0.509 -0.975 -2.505; H 1.964 0.785 -1.884; H 0.275 2.546 -1.208; H -2.062 1.729 -0.730; H -1.850 0.424 -1.971"}}, {"species": "Ir(C4H6)", "name": "(butadiene)iridium", "formula": "C4H6Ir", "spin": "doublet", "⟨S²⟩_in_ωB97M-V": 0.764, "spins_tried": ["doublet", "quartet"], "starts_relaxed": {"by the learned potential": 46, "by DFT, until clearly higher": 5}, "in_PBE0-D3(BJ)": {"bonds_to_the_centre": [{"ligand": "C4H6", "count": 1, "binds": "by 4 of its 4 possible donor atoms", "distances_Å": {"Ir–C": [2.019, 2.019, 2.185, 2.185]}, "sum_of_those_bonds'_orders": 2.6, "ligand's_intrinsic_charge_e": -0.18}], "centre's_charge_e": {"intrinsic": 0.18, "Bader": 0.1}, "centre's_intrinsic_spin_population": 0.85, "dipole_moment_D": 1.82, "highest_filled_level_eV": -4.63, "orbital_gap_eV": 2.61, "zero_point_energy_kJ_per_mol": 228.9, "entropy_at_298_K_J_per_mol_K": 324, "strongest_harmonic_infrared_bands_[cm⁻¹,km/mol]": [[337, 24], [565, 24], [1036, 39], [1079, 25], [3084, 23]], "atoms_Å": "Ir 0.000 0.000 0.000; C -1.922 -0.379 0.489; C -1.262 -0.199 1.773; C -0.087 -0.921 1.979; C 0.352 -1.778 0.888; H -2.653 0.381 0.222; H -2.233 -1.375 0.176; H -1.511 0.619 2.440; H 0.566 -0.656 2.803; H -0.309 -2.559 0.516; H 1.389 -2.107 0.933"}}, {"species": "Cp", "name": "cyclopentadienyl radical", "formula": "C5H5", "smiles": "[CH]1C=CC=C1", "spin": "doublet", "⟨S²⟩_in_ωB97M-V": 0.767}], "run_times": ["search over shapes, conformers and spins, with the learned potential OrbMol-v2, 3 runs (10 to 21 atoms): 20 to 120 s each on 4 vCPUs (AMD EPYC).", "PBE0-D3(BJ) relaxations and vibrations, in the DFT code (21 atoms): 608 s on 8 vCPUs (AMD EPYC).", "single points in four functionals, with PBE0's charges and bond orders, in the DFT code (21 atoms): 253 s on 8 vCPUs (AMD EPYC).", "PBE0-D3(BJ) relaxations and vibrations, in the DFT code, 2 runs (10 to 11 atoms): 28 to 837 s each on 4 vCPUs (AMD EPYC).", "single points in four functionals, with PBE0's charges and bond orders, in the DFT code, 2 runs (10 to 11 atoms): 54 to 296 s each on 4 vCPUs (AMD EPYC).", "PBE0 single points without and with spin–orbit coupling, in the DFT code (21 atoms): 19 s on 8 vCPUs (AMD EPYC).", "CCSD(T) in a triple-zeta basis, and MP2 in a quadruple-zeta one, in the DFT code (21 atoms): 28 s on one H200.", "PBE0 single points without and with spin–orbit coupling, in the DFT code, 2 runs (10 to 11 atoms): 14 to 63 s each on 4 vCPUs (AMD EPYC).", "CCSD(T) in a triple-zeta basis, and MP2 in a quadruple-zeta one, in the DFT code (11 atoms): 374 s on 16 vCPUs (AMD EPYC).", "CCSD(T) in a triple-zeta basis, and MP2 in a quadruple-zeta one, in the DFT code (10 atoms): 66 s on 8 vCPUs (AMD EPYC).", "PBE0-D3(BJ) single points of the two unrelaxed fragments, in the DFT code (11 atoms): 15 s on 8 vCPUs (AMD EPYC)."]}